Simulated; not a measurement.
{"formula": "YbIn3", "space_group": "Pm-3m", "property": "relaxed structure and ground state", "method": {"name": "r²SCANh", "program": "dft", "in_general": "The crystal is relaxed with density functional theory in a plane-wave PAW code, using r²SCANh, a hybrid of r²SCAN with a tenth of exact exchange, with spin. DFT starts from a learned potential's guess (PET-MAD or PET-OMat) where that lies near the starting structure, and from the starting structure too where the guess goes far. A few collinear magnetic orders are tried wherever a moment survives, and the relaxation keeps the starting symmetry unless such an order lowers it. All this is at 0 K, for perfectly ordered crystals, without zero-point energy, spin–orbit coupling, a Hubbard U or long-range dispersion forces. Here r²SCAN relaxes each crystal first and searches its magnetic orders. r²SCANh then relaxes it again on a coarser k-mesh, and its energy is corrected to the usual mesh by the change that r²SCAN shows between the two. That leaves an error of about 2 meV per atom in an insulator, and up to 20 in a metal. Where both functionals give a crystal no moments and a gap of over 0.15 eV, and r²SCAN shows that the coarser mesh displaces its structure, that is corrected in the same way."}, "notes": ["Yb's 4f electrons are in the valence. Functionals often place such levels poorly, and we haven't tested r²SCANh on them.", "r²SCANh began from r²SCAN's result, and ran on a coarser k-mesh. Its energy is corrected to the usual mesh by the change that r²SCAN shows between the two, which in a metal leaves it uncertain by 5 to 20 meV per atom."], "structure": {"cell": {"a": 4.616}, "sites": [["Yb", "1a", 0, 0, 0], ["In", "3c", 0, 0.5, 0.5]], "relaxed_in": "r²SCANh", "starting_structure": "a measured one from the Crystallography Open Database", "before_relaxation": {"space_group": "Pm-3m", "cell": {"a": 4.611}, "sites": [["Yb", "1a", 0, 0, 0], ["In", "3c", 0, 0.5, 0.5]]}}, "values": {"volume_Å3_per_atom": 24.59, "density_g_per_cm3": 8.74, "formation_energy_eV_per_atom": -0.477, "band_gap_eV": 0.0, "magnetic_order": "none"}, "measured": ["Measured at an unlisted temperature: a = 4.611 Å (Buschow et al., Journal of Chemical Physics 50, 137, 1969; COD 1537967). The relaxed volume is 0.3% larger."], "notes_on_the_results": {"notes": ["Relaxed YbIn₃: space group Pm-3m, 4 atoms in the primitive cell, 24.59 Å³ per atom, 8.74 g/cm³", "Neighbours: Yb has 12 In at 3.26 Å [cuboctahedron]. In has 4 Yb at 3.26 Å and 8 In at 3.26 Å [cuboctahedron].", "Formation energy: −0.477 eV per atom, from fcc Yb (space group Fm-3m) and tetragonal In (space group I4/mmm).", "Magnetism: no moments. No lower state with moments came from a search in r²SCAN.", "r²SCAN had relaxed the crystal to 24.42 Å³ per atom.", "Band gap (r²SCANh): none, so it is a metal."]}, "run_times": {"this_calculation": ["r²SCAN single point, 10 runs: from 3 s (4 atoms, 256 k-points) to 75 s (8 atoms, 250 k-points, spin-polarised, light settings) on 4 vCPUs, summing to 3.2 min.", "r²SCAN relaxation, 2 runs (4 atoms): 22 s (500 k-points, 5 steps) and 38 s (2,000 k-points, 4 steps) on 4 vCPUs (AMD EPYC).", "r²SCANh relaxation (4 atoms, 256 k-points, 3 steps): 85 s on 16 vCPUs (Intel Xeon).", "Together these used 39 vCPU-minutes."]}}